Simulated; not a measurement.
{"formula": "FePd2Pt8", "space_group": "C2/m", "property": "orbital make-up of the electronic states", "method": {"name": "r²SCAN, with Löwdin's projections of the states", "program": "our DFT code", "known_error": "In our tests on 61 crystals, our DFT code and VASP agreed within 0.05 eV on a centre and 1 point on a share nine times in ten, but another choice of orbitals often changes a share by 10 to 60% of itself, and typically moves a centre by 0.1 eV, or by 0.3 for an early metal's d and 0.7 for a metal's p."}, "notes": ["Our DFT code projects the states on free atoms' orbitals, made orthogonal by Löwdin's method, and our own script averages over energy, so counts and shares are approximate.", "A shell's centre is the mean energy of the middle 80% of its filled states, over all its element's atoms, and its marks are the means around their 10% and 90% points. Its count includes its share of the bonds, so a formally empty shell has one too.", "Energies are from the Fermi level, and states are counted down to −12 eV. A shell may have gaps between its marks, so its centre is a mean and needn't be a level. Weight in a distant band can pull a mark far out, and the centre too.", "Densities of states are of both spins, and are converged to about 5%, except beside narrow peaks and in dips. Those at the Fermi level are averaged over about 0.1 eV, so beside a steep edge they take in its tail.", "The rest of the states lies in shells that aren't named, such as most elements' outer s, or in no orbital, as between the atoms. Most metals' empty p shells aren't projected on, so their neighbours' counts and shares take in part of that weight.", "These states are calculated without spin–orbit coupling, which would split Pt 5d.", "The remaining notes are on the crystal's structure and ground state.", "r²SCAN puts the magnetic metals Cr, Fe and Co too low in energy beside many of their compounds, so one that has been made can seem unstable, most of all where that element is among its competing phases.", "r²SCAN can give a metal moments that are too large, or that the real one lacks, and can choose the wrong order."], "values": {"filled_shells": {"Fe 3d": {"electrons_per_atom": 6.3, "centre_eV": -4.09, "lower_mark_eV": -6.1, "upper_mark_eV": -1.3}, "Pd 4d": {"electrons_per_atom": 9.2, "centre_eV": -2.79, "lower_mark_eV": -5.3, "upper_mark_eV": -0.7}, "Pt 5d": {"electrons_per_atom": 8.9, "centre_eV": -3.42, "lower_mark_eV": -6.0, "upper_mark_eV": -0.8}}, "states_at_the_fermi_level_per_eV_per_atom": 1.0, "mean_states_per_eV_per_atom_in_ranges_from_the_fermi_level": {"−1.5 to 0 eV": 1.27, "−0.3 to 0 eV": 1.14, "0 to 0.3 eV": 0.87, "0 to 1.5 eV": 0.67}, "shares_at_the_fermi_level_percent": {"Pt 5d": 73, "Pd 4d": 17, "Fe 3d": 3, "the rest": 7}, "states_at_the_fermi_level_per_eV_per_atom_of_its_element": {"Fe 3d": 0.32, "Pd 4d": 0.95, "Pt 5d": 1.0}}, "structure": {"cell": {"a": 14.136, "b": 3.896, "c": 6.216, "beta": 105.4}, "sites": [["Fe", "2a", 0, 0, 0], ["Pd", "4i", 0.2759, 0, 0.3677], ["Pt", "4i", 0.0895, 0, 0.439], ["Pt", "4i", 0.1797, 0, 0.911], ["Pt", "4i", 0.3679, 0, 0.8274], ["Pt", "4i", 0.4553, 0, 0.2717]], "relaxed_in": "r²SCAN", "starting_structure": "a calculated one from the Alexandria database"}, "ground_state": {"method": "r²SCAN", "program": "our DFT code", "energy_above_hull_meV_per_atom": 6, "magnetic_order": "ferromagnetic"}, "notes_on_the_results": {"notes": ["Within 1.5 eV of the Fermi level the density of states, per eV and atom and averaged over about 0.1 eV, is highest (1.40) at −1.10 eV. Within 1.5 eV of the Fermi level it is lowest (0.30) at the upper end of that range."]}, "run_times": {"this_property": ["Our DFT code, r²SCAN single point with density of states (11 atoms, 600 k-points, 3,564-point k-mesh for the density of states, spin-polarised): 5.8 min on 16 vCPUs (AMD EPYC)."]}}